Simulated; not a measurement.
{"material": "amorphous SiO₂/largely crystalline HfO₂ with an oxide layer of 75% Pr and 25% Ba", "family": "dipole layers between amorphous silica and largely crystalline hafnia", "design": {"dopant": "Ba", "codopant": "Pr", "share": 75}, "added_cations_1e14_per_cm2": {"Ba": 1.81, "Pr": 5.44}, "method": "Learned potentials made this structure. NEP89 quenched the two films, and PET-MAD relaxed them, and then, with every mass set to 25 u, melted the middle of the stack at 5000 K, held it at 3200 K for 4.5 ps, cooled it to 1400 K in 9 ps and then to 100 K, and relaxed it. r²SCAN in our DFT code at 500 eV (PAW, Γ point, dipole correction) then relaxed it for up to 12 steps, towards 0.12 eV/Å. Atoms tagged 0 stayed where the potentials put them, and those tagged 2 moved as one body. The undoped stacks' and crystalline oxides' values were calculated beforehand in our DFT code, with the same PAW files. A threshold shift is the vacuum step of a blank, which is the same stack with a layer of HfO₂, less this stack's. The learned potential is poor for open 4f shells, so it melted La in place of Pr, and only the DFT relaxation tells the two apart. There Pr is trivalent, with its 4f electrons held in the core, so their levels are left out of the gap.", "check_against_measurements": "This method missed its check: for six elements, differences between mean shifts were 0.32 V off, where 0.25 was allowed and predicting no change gives 0.44. That supports a large change's direction, and not its size. The other quantities are unchecked. No measured shift was compared for Ba. No measured shift was compared for Pr.", "limits": "There is no silicon channel, gate metal or fixed charge, and the layer was put at the interface by hand. The potentials have no explicit long-range electrostatics. PET-MAD's energies favour large dipoles more than r²SCAN's do, so it probably exaggerates differences between layers. The slab's free faces can set its gap. The melt's height is fixed by an assumed volume for each oxide, which the added thickness mostly repeats.", "note": "This is one small glass. Its step scatters from glass to glass by 0.6 to 1.2 V, depending on the layer, so only the mean of many is a prediction. A state's shares are as our DFT code divides it among the atoms, and another division would give other shares.", "caution": "Some of these results are doubtful; see the notes after them.", "zero_of_the_shifts": "The blank only adds HfO₂ to HfO₂, which should shift nothing, yet its vacuum step lies 0.26 ± 0.05 V from that of the stack with no layer, for an unknown cause. So the zero of these shifts is unsure by about that much, and those from the blank were mostly more negative than the measured ones.", "threshold_shift_of_all_cells_V": {"mean": -0.905, "standard_error": 0.081, "cells": 128, "mean_from_the_stack_with_no_layer": -0.641}, "r2SCAN": {"vacuum_step_hafnia_less_silica_eV": -0.981, "slab_gap_eV": 4.264, "highest_filled_state_shares": {"O": 0.94, "Si": 0.0, "Hf": 0.01, "Ba": 0.01, "Pr": 0.05}, "lowest_empty_state_shares": {"O": 0.63, "Si": 0.07, "Hf": 0.03, "Ba": 0.07, "Pr": 0.2}, "threshold_shift_V": -0.611, "largest_force_left_eV_per_angstrom": 0.114, "dopants": {"Ba": {"effective_coordination_number": 4.51, "oxygen_bond_angstrom": 2.66, "share_of_its_oxygens_on_Si": 0.73, "share_of_its_oxygens_on_Hf": 0.27}, "Pr": {"effective_coordination_number": 5.29, "oxygen_bond_angstrom": 2.396, "share_of_its_oxygens_on_Si": 0.52, "share_of_its_oxygens_on_Hf": 0.43}}, "Si_O_Si_bridges": 42, "oxygens_on_one_Si": 12, "O_O_bonds": 0}, "structure_from_the_learned_potentials": {"cell_angstrom": [10.5, 10.5, 29.0], "elements": "O O O Si O Si O Si O O O Si Si O Si O Si O O Si O O O Si Si O O O Si Si O Si O Si O Si O Si O Si O O Si O Si O O O O Si O O O O O O O O O O Si O Si O Si O O O O O Si O O O O O Hf O Hf Hf Hf Hf O O O O Hf O O Hf O O Hf O O Hf O O Hf O O O Hf O O O O Hf O Hf Hf O O O Hf O Hf O Hf O Hf O O Hf O O O O O O O O O O Hf Hf O Hf O Hf O O Hf O Ba Ba O O Pr O O Pr O O Pr Pr O O O Pr O Pr O", "tags": "0001011001011100000101101101110001101010100110110100101011000011010100011111211122112121222222122211211121212212221112121112222121121121221221121111111111111111111", "positions_angstrom": [[5.747, 2.725, 7.422], [1.735, 3.892, 5.453], [0.318, 4.396, 7.6], [6.188, 3.139, 8.92], [6.294, 5.914, 7.282], [3.508, 3.893, 10.471], [10.263, 5.067, 10.137], [0.259, 4.372, 5.972], [9.318, 0.576, 5.192], [8.187, 5.493, 11.775], [5.131, 6.697, 5.186], [9.209, 10.074, 10.94], [0.942, 4.932, 9.003], [8.005, 0.506, 11.599], [8.843, 1.992, 5.852], [10.344, 5.91, 5.569], [7.461, 5.685, 8.384], [9.013, 8.357, 5.832], [1.593, 8.544, 7.556], [6.919, 8.05, 10.337], [6.5, 4.325, 5.231], [5.649, 8.905, 9.699], [10.115, 9.602, 12.183], [5.953, 2.95, 5.833], [1.622, 7.916, 9.064], [2.217, 4.312, 16.446], [3.918, 0.04, 8.418], [8.703, 7.322, 13.649], [7.52, 6.582, 12.827], [4.277, 8.939, 8.782], [9.634, 3.344, 5.362], [9.035, 6.769, 6.034], [1.346, 0.962, 8.224], [9.48, 4.517, 11.48], [2.139, 4.001, 9.63], [6.416, 5.857, 5.653], [0.528, 8.156, 10.166], [2.049, 9.017, 6.073], [6.696, 2.069, 10.034], [10.226, 0.905, 8.255], [7.049, 6.618, 9.611], [4.352, 7.884, 7.525], [3.193, 3.701, 6.181], [1.698, 6.319, 8.754], [3.597, 3.865, 12.893], [0.735, 9.336, 5.216], [3.065, 8.423, 9.72], [3.905, 4.969, 11.661], [9.304, 1.963, 7.421], [4.166, 9.501, 15.976], [8.743, 6.346, 7.606], [9.842, 10.011, 7.528], [6.622, 5.858, 13.98], [4.4, 3.028, 5.268], [8.299, 8.876, 10.243], [3.531, 5.275, 6.662], [4.81, 3.753, 9.532], [10.427, 4.695, 12.75], [7.236, 1.981, 5.517], [2.794, 10.474, 6.18], [9.833, 9.723, 5.928], [7.792, 6.409, 5.078], [7.687, 2.074, 11.376], [6.887, 2.472, 12.696], [3.943, 6.858, 6.288], [9.809, 0.62, 9.807], [7.516, 4.09, 8.701], [6.647, 7.661, 11.911], [2.828, 7.73, 5.475], [3.059, 2.506, 7.304], [2.815, 0.906, 7.533], [5.135, 8.184, 15.846], [2.353, 0.312, 19.595], [3.803, 2.762, 18.243], [8.987, 3.01, 11.173], [3.92, 8.199, 18.466], [0.399, 5.656, 23.492], [5.422, 3.806, 16.366], [5.642, 4.112, 18.398], [0.402, 1.432, 19.672], [2.15, 8.32, 22.387], [7.397, 5.657, 23.492], [7.417, 10.485, 18.291], [0.419, 7.947, 18.251], [7.399, 6.909, 21.908], [0.378, 10.467, 18.075], [9.148, 8.32, 22.39], [5.514, 0.328, 19.935], [7.396, 4.185, 22.104], [5.645, 3.069, 22.394], [0.397, 9.435, 22.104], [9.146, 4.509, 23.919], [7.399, 0.404, 23.498], [7.396, 1.658, 21.916], [7.322, 5.394, 17.975], [0.398, 0.403, 23.498], [5.652, 9.757, 23.919], [2.148, 4.507, 23.921], [7.455, 1.447, 19.759], [2.119, 2.813, 20.242], [7.4, 9.438, 22.1], [5.692, 8.07, 20.292], [7.367, 6.62, 19.778], [7.262, 7.981, 18.254], [5.643, 1.701, 23.87], [4.605, 2.996, 13.81], [2.146, 6.949, 23.859], [3.897, 6.678, 19.803], [5.648, 6.952, 23.861], [3.896, 5.656, 23.49], [2.069, 4.172, 18.5], [3.894, 4.183, 22.101], [9.146, 9.755, 23.922], [9.149, 1.699, 23.87], [9.101, 4.065, 18.304], [9.121, 8.043, 20.164], [0.321, 6.619, 19.778], [2.145, 1.697, 23.872], [5.716, 9.338, 18.633], [5.645, 4.511, 23.916], [3.902, 1.591, 19.869], [0.341, 5.288, 18.172], [0.397, 2.78, 18.185], [2.146, 3.066, 22.396], [0.397, 6.908, 21.906], [3.898, 6.909, 21.906], [2.15, 9.754, 23.917], [5.622, 2.859, 20.206], [9.15, 6.95, 23.864], [9.213, 0.303, 19.962], [2.079, 8.079, 20.242], [0.398, 1.656, 21.914], [7.358, 2.818, 18.285], [2.119, 5.567, 20.003], [9.146, 3.068, 22.395], [2.028, 9.154, 18.458], [3.895, 1.657, 21.914], [5.65, 8.32, 22.387], [5.646, 5.536, 19.956], [3.9, 0.404, 23.497], [3.902, 9.436, 22.103], [9.17, 2.799, 20.149], [9.16, 9.317, 18.444], [0.398, 4.183, 22.104], [0.43, 9.857, 15.031], [4.943, 0.637, 12.378], [9.055, 5.479, 19.895], [4.135, 10.482, 14.683], [7.524, 7.268, 16.006], [1.445, 1.802, 15.058], [8.964, 8.872, 16.428], [0.478, 3.783, 14.971], [3.256, 2.711, 11.639], [2.604, 4.611, 13.887], [0.309, 7.324, 12.352], [3.544, 2.195, 15.89], [2.612, 9.02, 16.381], [4.608, 10.476, 17.24], [3.871, 5.402, 18.161], [6.927, 3.683, 14.773], [8.93, 4.034, 16.16], [3.068, 6.389, 15.574], [1.564, 7.368, 14.253]]}, "structure_after_r2SCAN": {"cell_angstrom": [10.5, 10.5, 29.0], "elements": "O O O Si O Si O Si O O O Si Si O Si O Si O O Si O O O Si Si O O O Si Si O Si O Si O Si O Si O Si O O Si O Si O O O O Si O O O O O O O O O O Si O Si O Si O O O O O Si O O O O O Hf O Hf Hf Hf Hf O O O O Hf O O Hf O O Hf O O Hf O O Hf O O O Hf O O O O Hf O Hf Hf O O O Hf O Hf O Hf O Hf O O Hf O O O O O O O O O O Hf Hf O Hf O Hf O O Hf O Ba Ba O O Pr O O Pr O O Pr Pr O O O Pr O Pr O", "tags": "0001011001011100000101101101110001101010100110110100101011000011010100011111211122112121222222122211211121212212221112121112222121121121221221121111111111111111111", "positions_angstrom": [[5.747, 2.725, 7.422], [1.735, 3.892, 5.453], [0.318, 4.396, 7.6], [6.112, 3.243, 8.914], [6.294, 5.914, 7.282], [3.439, 3.992, 10.322], [10.046, 5.183, 9.97], [0.259, 4.372, 5.972], [9.318, 0.576, 5.192], [7.948, 5.501, 11.703], [5.131, 6.697, 5.186], [9.064, 10.209, 10.889], [0.84, 5.009, 8.987], [7.847, 0.64, 11.51], [8.843, 1.992, 5.852], [10.344, 5.91, 5.569], [7.461, 5.685, 8.384], [9.013, 8.357, 5.832], [1.593, 8.544, 7.556], [6.868, 8.114, 10.262], [6.5, 4.325, 5.231], [5.636, 8.975, 9.618], [9.942, 9.763, 12.139], [5.953, 2.95, 5.833], [1.599, 7.964, 9.078], [1.646, 4.8, 16.125], [3.918, 0.04, 8.418], [8.458, 7.377, 13.562], [7.3, 6.622, 12.727], [4.252, 8.946, 8.76], [9.634, 3.344, 5.362], [9.035, 6.769, 6.034], [1.346, 0.962, 8.224], [9.31, 4.653, 11.336], [2.001, 4.051, 9.611], [6.416, 5.857, 5.653], [0.483, 8.281, 10.121], [2.049, 9.017, 6.073], [6.476, 2.29, 10.181], [10.226, 0.905, 8.255], [7.046, 6.678, 9.559], [4.352, 7.884, 7.525], [3.193, 3.701, 6.181], [1.644, 6.368, 8.777], [3.495, 3.842, 12.7], [0.735, 9.336, 5.216], [3.061, 8.421, 9.71], [3.778, 5.034, 11.559], [9.304, 1.963, 7.421], [3.491, 9.946, 15.52], [8.743, 6.346, 7.606], [9.842, 10.011, 7.528], [6.279, 6.011, 13.827], [4.4, 3.028, 5.268], [8.224, 8.974, 10.194], [3.531, 5.275, 6.662], [4.722, 3.977, 9.344], [10.319, 4.984, 12.517], [7.236, 1.981, 5.517], [2.794, 10.474, 6.18], [9.833, 9.723, 5.928], [7.792, 6.409, 5.078], [7.588, 2.237, 11.445], [6.984, 2.63, 12.858], [3.943, 6.858, 6.288], [9.757, 0.703, 9.786], [7.516, 4.09, 8.701], [6.501, 7.744, 11.806], [2.828, 7.73, 5.475], [3.059, 2.506, 7.304], [2.815, 0.906, 7.533], [4.49, 8.625, 15.46], [1.684, 0.993, 19.1], [3.196, 3.4, 17.824], [8.91, 3.107, 11.1], [3.251, 8.923, 18.073], [-0.299, 6.356, 23.043], [4.662, 4.64, 15.948], [4.947, 4.788, 17.993], [-0.274, 2.06, 19.234], [1.452, 9.02, 21.939], [6.7, 6.356, 23.043], [6.742, 11.185, 17.816], [-0.294, 8.6, 17.812], [6.701, 7.608, 21.46], [-0.322, 11.119, 17.659], [8.45, 9.019, 21.942], [4.832, 1.004, 19.45], [6.698, 4.884, 21.656], [4.947, 3.769, 21.945], [-0.301, 10.135, 21.656], [8.449, 5.208, 23.471], [6.702, 1.104, 23.049], [6.698, 2.358, 21.468], [6.688, 6.06, 17.55], [-0.3, 1.103, 23.05], [4.955, 10.457, 23.471], [1.45, 5.206, 23.473], [6.752, 2.135, 19.284], [1.452, 3.478, 19.811], [6.703, 10.137, 21.652], [5.026, 8.754, 19.85], [6.695, 7.313, 19.362], [6.59, 8.646, 17.819], [4.945, 2.4, 23.422], [4.506, 2.995, 13.621], [1.448, 7.648, 23.411], [3.22, 7.391, 19.372], [4.95, 7.651, 23.413], [3.199, 6.356, 23.041], [1.403, 4.812, 18.136], [3.197, 4.883, 21.653], [8.448, 10.455, 23.474], [8.452, 2.398, 23.422], [8.466, 4.739, 17.948], [8.423, 8.737, 19.731], [-0.346, 7.303, 19.353], [1.448, 2.396, 23.424], [5.063, 10.004, 18.159], [4.948, 5.21, 23.467], [3.227, 2.24, 19.445], [-0.31, 5.926, 17.798], [-0.273, 3.43, 17.799], [1.448, 3.766, 21.948], [-0.3, 7.608, 21.458], [3.2, 7.609, 21.458], [1.453, 10.454, 23.469], [4.966, 3.539, 19.767], [8.452, 7.649, 23.415], [8.503, 1.002, 19.514], [1.382, 8.761, 19.8], [-0.3, 2.356, 21.466], [6.637, 3.466, 17.72], [1.467, 6.256, 19.592], [8.448, 3.768, 21.947], [1.317, 9.802, 18.004], [3.197, 2.357, 21.466], [4.953, 9.02, 21.939], [4.967, 6.221, 19.511], [3.202, 1.103, 23.049], [3.205, 10.136, 21.655], [8.424, 3.492, 19.695], [8.459, 9.987, 17.984], [-0.3, 4.883, 21.656], [-0.168, 10.384, 14.654], [4.832, 0.684, 12.205], [8.384, 6.177, 19.497], [3.413, 10.825, 14.175], [6.948, 7.726, 15.663], [0.792, 2.214, 14.899], [8.267, 9.513, 15.994], [-0.032, 4.267, 14.752], [3.279, 2.731, 11.401], [2.414, 4.4, 13.725], [0.091, 7.471, 12.29], [2.931, 2.634, 15.501], [1.94, 9.664, 16.029], [4.061, 11.039, 16.652], [3.197, 6.098, 17.735], [6.494, 3.88, 14.84], [8.431, 4.64, 15.857], [3.04, 6.453, 15.227], [1.428, 7.422, 14.002]]}, "notes_on_the_results": {"known_limit": "Where our DFT code holds a lanthanide's 4f shell in the core, it uses pslibrary's PAW files with an added f projector. That projector was set by agreement with VASP, so a repeat in VASP isn't wholly independent. "}, "run_times": ["melt and quench of 2 cells with the learned potential PET-MAD, 64 runs (163 atoms): 4,009 to 5,451 s each on 4 vCPUs (AMD EPYC).", "r²SCAN relaxation in our DFT code, 128 runs (163 atoms): 138 to 1,197 s each on 16 vCPUs (AMD EPYC, Intel Xeon).", "HSE06 single point in our DFT code, 4 runs (163 atoms): 580 to 788 s each on 16 vCPUs (AMD EPYC)."]}